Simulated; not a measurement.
{"formula": "Hf2Pt9Zn", "space_group": "P4/mmm", "property": "orbital make-up of the electronic states", "method": {"name": "r²SCAN, with Löwdin's projections of the states", "program": "our DFT code", "known_error": "In our tests on 61 crystals, our DFT code and VASP agreed within 0.05 eV on a centre and 1 point on a share nine times in ten, but another choice of orbitals often changes a share by 10 to 60% of itself, and typically moves a centre by 0.1 eV, or by 0.3 for an early metal's d and 0.7 for a metal's p."}, "notes": ["Our DFT code projects the states on free atoms' orbitals, made orthogonal by Löwdin's method, and our own script averages over energy, so counts and shares are approximate.", "A shell's centre is the mean energy of the middle 80% of its filled states, over all its element's atoms, and its marks are the means around their 10% and 90% points. Its count includes its share of the bonds, so a formally empty shell has one too.", "In our tests against measurement (in arXiv:1505.05245 and arXiv:2007.11150), r²SCAN put the d states of Zn and Cd 1.6 to 3.2 eV too high.", "Energies are from the Fermi level, and states are counted down to −12 eV, or −17 for Hf 5d and Zn 3d. A shell may have gaps between its marks, so its centre is a mean and needn't be a level. Weight in a distant band can pull a mark far out, and the centre too.", "Densities of states are of both spins, and are converged to about 5%, except beside narrow peaks and in dips. Those at the Fermi level are averaged over about 0.1 eV, so beside a steep edge they take in its tail.", "The rest of the states lies in shells that aren't named, such as most elements' outer s, or in no orbital, as between the atoms. Most metals' empty p shells aren't projected on, so their neighbours' counts and shares take in part of that weight.", "These states are calculated without spin–orbit coupling, which would split Hf 5d and Pt 5d."], "structure": {"cell": {"a": 3.98, "c": 11.843}, "sites": [["Hf", "2g", 0, 0, 0.3263], ["Pt", "1c", 0.5, 0.5, 0], ["Pt", "2e", 0, 0.5, 0.5], ["Pt", "2h", 0.5, 0.5, 0.3313], ["Pt", "4i", 0, 0.5, 0.1625], ["Zn", "1a", 0, 0, 0]], "relaxed_in": "r²SCAN", "starting_structure": "a calculated one from the Alexandria database"}, "values": {"filled_shells": {"Hf 5d": {"electrons_per_atom": 2.9, "centre_eV": -3.8, "lower_mark_eV": -6.4, "upper_mark_eV": -1.0}, "Pt 5d": {"electrons_per_atom": 9.0, "centre_eV": -3.51, "lower_mark_eV": -5.9, "upper_mark_eV": -1.1}, "Zn 3d": {"electrons_per_atom": 10.0, "centre_eV": -7.0, "lower_mark_eV": -7.3, "upper_mark_eV": -5.7}}, "states_at_the_fermi_level_per_eV_per_atom": 0.53, "mean_states_per_eV_per_atom_in_ranges_from_the_fermi_level": {"−1.5 to 0 eV": 0.77, "−0.3 to 0 eV": 0.69, "0 to 0.3 eV": 0.37, "0 to 1.5 eV": 0.16}, "shares_at_the_fermi_level_percent": {"Pt 5d": 89, "Hf 5d": 4, "the rest": 7}, "states_at_the_fermi_level_per_eV_per_atom_of_its_element": {"Hf 5d": 0.12, "Pt 5d": 0.63, "Zn 3d": 0.005}}, "ground_state": {"method": "r²SCAN", "program": "our DFT code", "energy_above_hull_meV_per_atom": 0, "magnetic_order": "none"}, "notes_on_the_results": {"notes": ["Within 1.5 eV of the Fermi level the density of states, per eV and atom and averaged over about 0.1 eV, is highest (1.00) at the lower end of that range. Within 1.5 eV of the Fermi level it is lowest (0.049) at +0.65 eV."]}, "run_times": {"this_property": ["Our DFT code, r²SCAN single point with density of states (12 atoms, 243 k-points, 1,734-point k-mesh for the density of states): 28 s on 16 vCPUs (Intel Xeon)."]}}